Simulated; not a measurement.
{"fragment": "SiH3Cl", "formula": "SiH3Cl", "face": "Mo₃Si(110)", "about": "Part of a network of reactions for the thermal atomic layer deposition of Mo3Si on itself. The slab was cut from the crystal at rev-vdW-DF2's lattice (a = 4.891 Å), and is 6.7 Å thick, with its lowest 44% of atoms held and Si outermost. In rev-vdW-DF2 it had the lowest surface energy of 15 endings of 5 low-index faces that aren't polar, each in its smallest cell, at chemical potentials midway between those of the film's equilibria with its two neighbouring solids. In rev-vdW-DF2's tests of this slab with Cl, CO and an adatom, a finer k-mesh than the energies' moved an energy of adsorption by up to 0.008 eV (0.5%), a wider cell (where the site was the same) by 0.005 eV (0.3%), and more held layers by 0.05 eV (3.1%), where the percentages are of those energies' mean size.", "method": "Plane-wave PAW DFT. rev-vdW-DF2 made the structures and vibrations, from starts that learned potentials proposed, and r²SCAN+rVV10, optB88-vdW and RPBE are single points on those structures. optB88-vdW is close kin to rev-vdW-DF2, so their agreement shows little, and RPBE has no dispersion, so it binds large fragments too weakly. A star marks what is adsorbed. Each fragment is alone in its cell on a clean face, where a film that grows is crowded and rough. Energies are electronic, with no zero-point energy unless they say so. The slab is Mo48Si24, with its lowest 32 atoms held, in a cell of 1.35 nm² by 22.5 Å, with a dipole correction. Its k-mesh is 2×2 shifted for structures and 3×3 shifted for energies, which are extrapolated from a Gaussian smearing of 0.2 eV. Each energy had a search for lower electronic states. rev-vdW-DF2's also tested for a magnet, and the other methods have spin only where it found one. Free molecules and solids were relaxed in rev-vdW-DF2 too, in cells and meshes of their own, and each method has one cutoff for them and the slab. Atoms count as bonded within 1.22 times the sum of their covalent radii plus 0.1 Å, and hollows of different stacking aren't told apart. Wavenumbers are with the slab held still, so by the reduced mass the stretch of a bond to one of its atoms is too low, by up to about half where that atom is much the lighter.", "search": "The learned potential PET-MAD relaxed 40 starts, which were made by bringing the free molecule down onto the face, and as that could put its centre on the slab, 24 more that were docked. It then tried 16 changes to the lowest. Another learned potential relaxed 96 more starts. DFT relaxed 2 of the proposed structures.", "known_errors": ["Against 9 binding energies of H, O and small molecules on Ru, Rh and Ir, derived from measurements, the mean absolute error was 0.33 eV (29% of the mean size) in rev-vdW-DF2, 0.49 (43%) in r²SCAN+rVV10, 0.33 (29%) in optB88-vdW and 0.29 (25%) in RPBE. In rev-vdW-DF2, all of them were too strong. RPBE's error is mostly that of NH₃ and two alkanes, which it binds too weakly or not at all. In rev-vdW-DF2, 7 differences between them of over 0.2 eV (0.61 on average) were 25% off, and 100% had the right sign. So rev-vdW-DF2 missed our pass mark (0.2 eV and 25%, with differences under 50% off and 85% right in sign). Trends between faces are barely tested. No measured case had a halogen, a precursor or a large ligand, or was on Mo or a compound.", "A random 75 early fragments were searched again, about three times as hard and from another seed. In rev-vdW-DF2 that found a state over 0.1 eV lower (3% of a mean formation energy) in 6 of them, by at most 0.8 eV. The larger ones among them had had about 50 to 65 starts on PET-MAD, where later ones have 112."], "first_starts_that_became_something_else_on_PET-MAD": {"SiH2Cl* + H*": 3}, "adsorption_energy_eV": {"reaction": "SiH3Cl(g) → SiH3Cl*", "rev-vdW-DF2": -1.57, "r²SCAN+rVV10": -1.69, "optB88-vdW": -1.43, "RPBE": -0.9, "range": "0.79 eV, 57% of their mean size (0.26 eV without RPBE)", "signs": "agree"}, "formation_energy_eV": {"reaction": "SiH4(g) + HCl(g) → SiH3Cl* + H2(g)", "rev-vdW-DF2": -2.33, "r²SCAN+rVV10": -2.48, "optB88-vdW": -2.22, "RPBE": -1.58, "range": "0.90 eV, 42% of their mean size (0.26 eV without RPBE)", "signs": "agree"}, "desorption": {"about": "Whole, by detailed balance with an ideal gas, assuming that every collision sticks with no barrier, on 15 sites a nm². It may react sooner. The adsorbate's atoms vibrate harmonically on a rigid slab, with imaginary modes and those under 50 cm⁻¹ raised to that, which understates the entropy of what is loosely bound.", "°C": [200, 300, 400], "rev-vdW-DF2_zero_point_change_on_adsorbing_eV": 0.01, "free_energy_of_adsorption_at_10_Pa_eV": {"rev-vdW-DF2": [-0.32, -0.06, 0.19], "r²SCAN+rVV10": [-0.44, -0.18, 0.07], "optB88-vdW": [-0.18, 0.07, 0.33], "RPBE": [0.36, 0.61, 0.87]}, "log10_rate_constant_per_s": {"rev-vdW-DF2": [0.6, 3.4, 5.3], "r²SCAN+rVV10": [-0.7, 2.4, 4.5], "optB88-vdW": [2.0, 4.6, 6.4], "RPBE": [7.8, 9.3, 10.4], "range": [8.5, 6.9, 5.9], "range_without_RPBE": [2.7, 2.2, 1.9]}}, "in_rev-vdW-DF2": {"bonded": "Si to 2 Mo and 2 Si; H to 1 Mo (×2)", "bonds_to_the_slab_Å": {"Si1–Mo(s)": [2.61, 2.62], "Si1–Si(s)": [2.71, 2.77], "H2–Mo(s)": [1.82], "H3–Mo(s)": [1.82]}, "own_bonds_Å": {"Si1–H2": 1.7, "Si1–H3": 1.7, "Si1–H4": 1.49, "Si1–Cl5": 2.13}, "bader_charge_e": -0.44, "bader_charges_e": {"Si1": 1.95, "H2": -0.52, "H3": -0.51, "H4": -0.63, "Cl5": -0.73}, "work_function_eV": {"clean": 4.7, "with_it": 4.91}, "d_band_centre_of_the_bonded_atoms_when_clean_eV": -0.28, "largest_move_of_a_slab_atom_Å": 0.16, "wavenumbers_cm-1": "63 72 139 201 277 444 552 623 715 769 1111 1158 1519 1542 2135", "poses_and_their_eV_above_it_on_the_structures_mesh": [["Si to 2 Mo and 2 Si; H to 1 Mo (×2)", 0.0], ["Si to 1 Mo; H to 1 Mo; Cl to 1 Mo", 0.46]], "structure_Å": "Si1 0.00 0.00 1.67; H2 0.54 -1.59 1.39; H3 -0.50 1.60 1.37; H4 -1.07 -0.29 2.67; Cl5 1.61 0.49 2.99; Mo(s) 0.45 -1.49 -0.43; Mo(s) -0.36 1.49 -0.43; Si(s) -1.99 -0.66 -0.04; Si(s) 2.06 0.65 -0.06"}, "run_times": ["a search for a fragment's poses with the learned potential PET-MAD (77 atoms): 253 s on 16 vCPUs (AMD EPYC).", "relaxations with a learned potential, and not DFT (77 atoms): 12 s on one shared H100.", "rev-vdW-DF2 relaxation of a slab, 3 runs (72 to 77 atoms): 31 to 108 s each on 16 vCPUs (AMD EPYC).", "rev-vdW-DF2 single point on a slab, with a search for lower electronic states, 3 runs (72 to 77 atoms): 19 to 260 s each on 16 vCPUs (AMD EPYC).", "r²SCAN+rVV10 single point on a slab, with a search for lower electronic states, 2 runs (72 to 77 atoms): 95 to 183 s each on 16 vCPUs (AMD EPYC).", "optB88-vdW single point on a slab, with a search for lower electronic states, 2 runs (72 to 77 atoms): 30 to 66 s each on 16 vCPUs (AMD EPYC).", "RPBE single point on a slab, with a search for lower electronic states, 2 runs (72 to 77 atoms): 39 to 61 s each on 16 vCPUs (AMD EPYC).", "rev-vdW-DF2 force constants of an adsorbate by finite differences in the DFT code (77 atoms): 470 s on 16 vCPUs (AMD EPYC)."]}